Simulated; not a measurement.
{"material": "amorphous Fe₇₉P₁₆Si₅", "nominal_atomic_percent": {"Fe": 79.0, "P": 16.0, "Si": 5.0}, "how_its_cells_were_made": "The learned potential PET-OMat-S 1.0 cooled 4 melts of about 100 atoms (starting temperature 1400 to 1700 K) at 15 to 19 K/ps, with its pressure corrected to DFT's, to 45% of their starting temperature, and then to 300 K in a few ps. VASP, in r²SCAN at one k-point, with collinear spin from a ferromagnetic start, then relaxed each glass's atoms and volume at 0 K. So fast a quench leaves more disorder than a real glass has, and the composition may really crystallise or unmix.", "cell": "Number 4 of 4. One cell's values scatter about the glass's.", "atoms_in_the_cell": {"Fe": 79, "P": 16, "Si": 5}, "structure": {"method": "A learned potential's quench, relaxed in r²SCAN by VASP.", "cubic_cell_side_angstrom": 10.595, "positions_angstrom": {"Fe": [[8.36, 6.87, 8.55], [4.9, 7.79, 0.41], [2.9, 5.29, 2.83], [0.01, 3.58, 5.05], [1.15, 7.45, 6.1], [8.34, 0.36, 3.09], [2.9, 8.24, 2.24], [6.24, 1.1, 5.06], [8.95, 7.79, 0.17], [9.72, 5.94, 4.76], [6.32, 4.93, 8.91], [7.9, 5.18, 0.18], [0.37, 7.52, 8.63], [6.19, 3.11, 0.92], [7.59, 5.87, 6.51], [4.0, 4.66, 5.01], [0.4, 9.26, 2.29], [1.25, 4.6, 0.58], [8.51, 1.91, 5.18], [10.28, 10.18, 6.64], [9.09, 3.36, 3.18], [2.21, 2.88, 4.27], [5.11, 6.43, 3.08], [10.56, 0.38, 4.14], [0.12, 1.61, 2.01], [4.1, 3.91, 7.94], [4.77, 3.54, 2.95], [5.68, 9.71, 6.5], [2.43, 0.59, 5.41], [7.2, 4.75, 2.52], [1.49, 2.2, 0.16], [0.03, 3.5, 9.15], [7.07, 7.22, 1.74], [2.5, 8.18, 10.29], [4.15, 10.02, 0.81], [0.93, 7.01, 3.47], [0.02, 5.34, 7.14], [3.5, 1.25, 9.41], [8.06, 1.62, 1.09], [7.78, 2.52, 9.32], [9.38, 6.01, 2.12], [3.86, 1.71, 1.37], [9.27, 9.27, 8.66], [6.86, 8.82, 3.94], [4.26, 6.22, 9.22], [2.31, 0.3, 2.76], [1.86, 10.53, 0.28], [3.22, 6.05, 6.76], [4.23, 9.44, 8.93], [3.4, 8.8, 6.39], [4.3, 9.46, 4.25], [9.67, 8.47, 4.46], [6.85, 3.09, 7.04], [1.66, 9.14, 4.46], [6.43, 4.32, 4.82], [9.58, 2.54, 7.29], [5.8, 0.86, 10.42], [1.91, 3.65, 6.73], [5.52, 7.25, 5.39], [0.85, 6.95, 0.98], [10.07, 5.7, 9.95], [4.28, 2.39, 6.02], [6.99, 9.69, 1.0], [10.1, 1.03, 9.27], [6.69, 9.21, 8.96], [7.66, 8.5, 6.58], [0.54, 4.51, 2.88], [9.54, 10.35, 0.77], [7.93, 0.55, 7.38], [1.86, 5.6, 9.04], [5.74, 7.4, 7.8], [5.76, 0.58, 2.5], [3.19, 7.11, 4.54], [5.42, 5.43, 0.86], [9.56, 3.49, 0.75], [3.76, 3.91, 0.04], [1.49, 1.47, 7.97], [5.61, 1.12, 7.9], [1.62, 9.75, 8.26]], "P": [[2.64, 7.65, 8.14], [7.96, 0.29, 9.75], [8.65, 4.07, 5.81], [0.59, 1.69, 5.9], [0.35, 8.98, 10.31], [9.62, 7.56, 6.74], [4.11, 1.28, 3.98], [6.67, 7.0, 10.01], [5.48, 2.86, 9.35], [5.4, 5.28, 6.79], [7.52, 6.56, 4.06], [3.57, 0.35, 7.25], [5.3, 8.78, 2.33], [8.72, 8.75, 2.32], [2.25, 3.35, 9.02], [2.25, 3.15, 2.04]], "Si": [[3.12, 6.19, 0.72], [1.61, 5.29, 5.02], [8.6, 4.51, 8.41], [6.98, 2.44, 3.21], [8.24, 10.24, 5.25]]}}, "density": {"method": "The volume that VASP's r²SCAN gave after the learned potential's quench.", "known_error": "Against 31 measured amorphous metals it was 3% high on average, and its root-mean-square error in a change was 9%.", "g_per_cm3": 7.05}}